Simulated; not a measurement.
{"formula": "Hf2ZrNi4Bi4", "space_group": "I-42m", "property": "infrared spectrum", "method": {"name": "r²SCAN, from the harmonic vibrations at Γ and the Born charges", "program": "dft", "known_error": "In our tests of r²SCAN on 200 measured infrared and Raman lines of 41 crystals, half of the frequencies were within 1.6% and nine in ten within 7%, soft ones worst, but no intensity was compared with a measurement."}, "notes": ["By symmetry, the optical modes are 3A1 + 2B1, seen in Raman spectra alone; 5B2 + 9E, seen in both Raman and infrared spectra; and 2A2, seen in neither.", "Only a few kinds of bond are examined in naming a mode's motion, so it may also stretch others.", "The lines are at their harmonic, transverse frequencies. Stability away from Γ wasn't calculated. Intensities are areas, averaged over directions and for a mole of the formula as it's written. A relative one has the largest as 100, and is null where symmetry forbids the line. Brackets give the direction of the field that is absorbed. Only the main shares of the kinetic energy are given.", "The values leave out spin–orbit coupling."], "caution": "The crystal's structure or ground state is in some doubt; see the notes after the results.", "values": {"infrared_active_lines": 14, "strongest_line_cm-1": 228, "its_intensity_km_per_mol": 883, "total_intensity_km_per_mol": 2412, "highest_polar_longitudinal_frequency_cm-1": 240, "lines": [{"frequency_cm-1": 73, "symmetry": "E (⊥ c)", "relative_intensity": 0, "raman_active": true, "kinetic_energy": "Bi 86%"}, {"frequency_cm-1": 82, "symmetry": "E (⊥ c)", "relative_intensity": 0, "raman_active": true, "kinetic_energy": "Bi 63%, Hf 35%"}, {"frequency_cm-1": 83, "symmetry": "B2 (∥ c)", "relative_intensity": 0, "raman_active": true, "kinetic_energy": "Bi 69%, Hf 24%"}, {"frequency_cm-1": 83, "symmetry": "A1", "relative_intensity": null, "raman_active": true, "kinetic_energy": "Bi 94%"}, {"frequency_cm-1": 92, "symmetry": "E (⊥ c)", "relative_intensity": 0, "raman_active": true, "kinetic_energy": "Bi 71%, Hf 16%"}, {"frequency_cm-1": 117, "symmetry": "A2", "relative_intensity": null, "raman_active": false, "kinetic_energy": "Bi 92%"}, {"frequency_cm-1": 130, "symmetry": "B1", "relative_intensity": null, "raman_active": true, "kinetic_energy": "Hf 95%"}, {"frequency_cm-1": 135, "symmetry": "E (⊥ c)", "relative_intensity": 1, "raman_active": true, "kinetic_energy": "Hf 51%, Bi 32%, Ni 16%"}, {"frequency_cm-1": 141, "symmetry": "E (⊥ c)", "relative_intensity": 0, "raman_active": true, "kinetic_energy": "Hf 37%, Ni 29%, Bi 28%"}, {"frequency_cm-1": 155, "symmetry": "B2 (∥ c)", "relative_intensity": 0, "raman_active": true, "kinetic_energy": "Bi 41%, Zr 35%, Hf 19%"}, {"frequency_cm-1": 169, "symmetry": "B2 (∥ c)", "relative_intensity": 6, "raman_active": true, "kinetic_energy": "Zr 35%, Bi 29%, Hf 28%"}, {"frequency_cm-1": 185, "symmetry": "E (⊥ c)", "relative_intensity": 0, "raman_active": true, "kinetic_energy": "Zr 42%, Bi 30%, Ni 24%"}, {"frequency_cm-1": 185, "symmetry": "B1", "relative_intensity": null, "raman_active": true, "kinetic_energy": "Ni 95%", "motion": "stretches Ni–Bi"}, {"frequency_cm-1": 196, "symmetry": "E (⊥ c)", "relative_intensity": 36, "raman_active": true, "kinetic_energy": "Ni 76%", "motion": "stretches Ni–Bi"}, {"frequency_cm-1": 200, "symmetry": "E (⊥ c)", "relative_intensity": 44, "raman_active": true, "kinetic_energy": "Ni 75%", "motion": "stretches Ni–Bi"}, {"frequency_cm-1": 206, "symmetry": "A2", "relative_intensity": null, "raman_active": false, "kinetic_energy": "Ni 92%", "motion": "stretches Ni–Bi"}, {"frequency_cm-1": 211, "symmetry": "B2 (∥ c)", "relative_intensity": 28, "raman_active": true, "kinetic_energy": "Ni 91%", "motion": "stretches Ni–Bi"}, {"frequency_cm-1": 212, "symmetry": "A1", "relative_intensity": null, "raman_active": true, "kinetic_energy": "Ni 98%", "motion": "stretches Ni–Bi"}, {"frequency_cm-1": 215, "symmetry": "B2 (∥ c)", "relative_intensity": 57, "raman_active": true, "kinetic_energy": "Ni 80%, Zr 17%", "motion": "stretches Ni–Bi"}, {"frequency_cm-1": 222, "symmetry": "A1", "relative_intensity": null, "raman_active": true, "kinetic_energy": "Ni 96%", "motion": "stretches Ni–Bi"}, {"frequency_cm-1": 228, "symmetry": "E (⊥ c)", "relative_intensity": 100, "raman_active": true, "kinetic_energy": "Ni 60%, Zr 31%", "motion": "stretches Ni–Bi"}]}, "structure": {"cell": {"a": 6.191, "c": 12.17}, "sites": [["Hf", "4d", 0, 0.5, 0.25], ["Zr", "2a", 0, 0, 0], ["Ni", "8i", 0.2347, 0.2347, 0.1311], ["Bi", "4c", 0, 0.5, 0], ["Bi", "4e", 0, 0, 0.2686]], "relaxed_in": "r²SCAN", "starting_structure": "a calculated one from the Open Quantum Materials Database"}, "ground_state": {"method": "r²SCAN", "program": "dft", "energy_above_hull_meV_per_atom": 0, "magnetic_order": "none"}, "notes_on_the_results": {"notes": ["The Born charges, as means over directions and each element's atoms, are 2.64 for Hf, 2.58 for Zr, −3.04 for Ni and 1.08 for Bi. A line's dipole needn't follow from the mean Born charges, since their principal values run from 1.91 to 2.92 for Zr and from 0.56 to 1.63 for Bi.", "The remaining notes are on the crystal's structure and ground state.", "Spin–orbit coupling narrows the gap in r²SCAN little, if at all. In our tests on such compounds of Pb, Bi or Po, that gap was typically 20 to 30% narrower than HSE06's, which may itself be too wide."]}, "run_times": {"this_property": ["r²SCAN DFPT Γ-point phonons, permittivity and Born charges with their ground state (11 atoms, 5×5×5 k-mesh, further k-points of its own for the field's response): 1.9 min on 16 vCPUs (Intel Xeon)."]}}